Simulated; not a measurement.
{"formula": "C5H12BrNO", "space_group": "P2_1/m", "property": "effective masses", "method": {"name": "r²SCAN+rVV10 without spin–orbit coupling or phonons, as the bare bands' conductivity masses, averaged over each edge's carriers at 300 K", "program": "The DFT code and BoltzTraP2 26.3.1"}, "notes": ["A carrier's mass is the harmonic mean over directions.", "The distance to the next band is the least at one k-point, among the states within 0.1 eV of the edge.", "Coordinates of k are in the reciprocal axes of the conventional cell.", "The remaining notes are on the crystal's structure and ground state.", "In a crystal of molecules, the gap in r²SCAN+rVV10 was typically 35 to 45% narrower than by G₀W₀ in our tests."], "caution": "Some of these results are doubtful; see the notes after them.", "values": {"electron_mass_mₑ": 1.5, "electron_masses_by_direction_mₑ": {"along b": 0.88, "normal to the bc plane": 1.2, "along c": 11}, "electron_density_of_states_mass_mₑ": 1.9, "effective_density_of_conduction_states_at_300_K_per_cm3": 6.5e+19, "conduction_bottom_at": "Γ", "distance_to_the_next_conduction_band_eV": 0.14, "hole_mass_mₑ": 6.1, "hole_masses_by_direction_mₑ": {"along c": 2.9, "along b": 10, "normal to the bc plane": 23}, "hole_density_of_states_mass_mₑ": 17, "effective_density_of_valence_states_at_300_K_per_cm3": 1.7e+21, "valence_top_at": "near k = (0.5, 0.33, −0.5)", "distance_to_the_next_valence_band_eV": 0.0}, "structure": {"cell": {"a": 7.216, "b": 7.213, "c": 7.3, "beta": 92.77}, "sites": [["C", "2e", 0.0567, 0.25, 0.197], ["C", "4f", 0.2399, 0.5795, 0.8255], ["C", "4f", 0.442, 0.5891, 0.7799], ["H", "2e", 0.0627, 0.25, 0.0481], ["H", "2e", 0.8547, 0.25, 0.3872], ["H", "4f", 0.1216, 0.1254, 0.2548], ["H", "4f", 0.1694, 0.0393, 0.7608], ["H", "4f", 0.2246, 0.5752, 0.9737], ["H", "4f", 0.4545, 0.5908, 0.6305], ["H", "4f", 0.4842, 0.5321, 0.1654], ["O", "2e", 0.4715, 0.25, 0.1418], ["N", "2e", 0.8586, 0.25, 0.2431], ["Br", "2e", 0.8411, 0.25, 0.6794]], "relaxed_in": "r²SCAN+rVV10", "starting_structure": "a measured one from the Crystallography Open Database"}, "ground_state": {"method": "r²SCAN+rVV10", "program": "dft", "energy_above_hull_meV_per_atom": 155, "magnetic_order": "none"}, "notes_on_the_results": {"notes": ["HSE06 puts the valence top at zone-boundary point k = (0.5, 0, 0), so the holes' masses may differ from these.", "The remaining notes are on the crystal's structure and ground state.", "Its volume ends 5% smaller than in the measured structure from which it began. The calculation leaves out thermal and zero-point expansion."], "on_the_method": {"known_error": "We have no test on crystals of molecules or on bands as narrow as its holes', whose masses depend strongly on the functional, and whose real carriers often hop as small polarons."}}, "run_times": {"this_property": ["r²SCAN+rVV10 single point with band energies, 6 runs (40 atoms, 36 k-points): from 5 s (bands at 1 k-point) to 34 s (bands at 284 k-points) on 16 vCPUs (AMD EPYC), summing to 1.7 min.", "BoltzTraP2, band interpolation and Boltzmann transport (40 atoms, 8 bands, 550 irreducible k-points): 5 s on 4 vCPUs (AMD EPYC).", "Together these used 28 vCPU-minutes."]}}